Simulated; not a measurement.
{"formula": "ScIr3Si7", "space_group": "R-3c", "property": "electric field gradients and quadrupole couplings", "method": {"name": "r²SCAN", "program": "dft", "known_error": "These runs use's own PAW data, which differ from the ground state's."}, "notes": ["The gradients are for atoms at rest. Vzz is the tensor's principal value of largest size. A coupling is the size of eQVzz/h, for the isotope's tabulated quadrupole moment Q (Stone, IAEA, INDC(NDS)-0833, 2021). A site's number counts its element's sites in the structure's order.", "Spin–orbit coupling is left out, which can move the gradients at and beside Ir. In our tests it moved some heavy elements' by next to nothing, and Bi's in Bi₂Se₃ by over half."], "caution": "Some of these results are doubtful; see the notes after them.", "values": {"sites": {"Sc": {"Vzz_1e21_V_per_m2": 1.34, "asymmetry": 0.0, "isotope": "45Sc", "quadrupole_coupling_size_MHz": 7.14, "highest_NQR_line_MHz": 1.53}, "Ir": {"Vzz_1e21_V_per_m2": -10.0, "asymmetry": 0.64, "Vzz_axis": "at 81° to its shortest bond (to Si)", "isotope": "191Ir", "quadrupole_coupling_size_MHz": 198, "highest_NQR_line_MHz": 105}, "Si1": {"Vzz_1e21_V_per_m2": 4.81, "asymmetry": 0.0}, "Si2": {"Vzz_1e21_V_per_m2": 4.12, "asymmetry": 0.28}}}, "structure": {"cell": {"a": 7.522, "c": 19.907}, "sites": [["Sc", "6b", 0, 0, 0], ["Ir", "18e", 0.3238, 0, 0.25], ["Si", "6a", 0, 0, 0.25], ["Si", "36f", 0.0119, 0.2011, 0.1376]], "relaxed_in": "r²SCAN", "starting_structure": "a measured one from the Crystallography Open Database"}, "ground_state": {"method": "r²SCAN", "program": "dft", "energy_above_hull_meV_per_atom": 0, "magnetic_order": "none"}, "notes_on_the_results": {"notes": ["By Löwdin's projections in the DFT code, Ir's d orbitals hold 8.09 electrons, and dxy + dx²−y² − (dxz + dyz)/2 − dz² is −0.19, with z along the axis of Vzz. These counts move charge from anions to cations, so they compare only between sites with like neighbours, and to about 0.03 electron. A positive imbalance makes Vzz more positive, but uneven p orbitals, which aren't counted, often outweigh it.", "The gradient at Ir is less sure than the known error says.", "At Sc, Si1 and Si2, a coarser mesh of k-points may change the gradient by up to a quarter, or by 0.04 × 10²¹ V/m² where it is small."]}, "run_times": {"this_property": ["r²SCAN single point with electric field gradients (22 atoms, 9×9×9 k-mesh): 3.6 min on 4 vCPUs (Intel Xeon).", "r²SCAN single point with electric field gradients on a coarser k-mesh as a check (22 atoms, 320 k-points): 52 s on 4 vCPUs (Intel Xeon).", "r²SCAN single point (22 atoms, 320 k-points): 14 s on 16 vCPUs (AMD EPYC).", "Together these used 21 vCPU-minutes."]}}